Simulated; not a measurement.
{"title": "H* + H* → H₂(g), at two neighbouring rebonded atoms at a step's foot (Ge–H and Ge–H) on Si(001)-2×1 with rebonded SB steps", "sort": "recombinative desorption", "process": "epitaxy on Si from the vapour, or its doping, pretreatment or contamination", "equation": "H* + H* → H₂(g)", "surface": "Si(001)-2×1 with rebonded SB steps: a strip of the top layer, three dimers long, that repeats every eight surface spacings. The steps cross its dimer rows, and the lower terrace's first atoms are bonded to their edges. It is clean but for the reacting site. The site is two neighbouring rebonded atoms at a step's foot (Ge and Ge), which each bear H. In the equation, * marks a group on the surface.", "series": [{"series": "recombinative desorption, as the face changes (reaction: H* + H* → H₂(g); crystal: Si; cover of the other sites: none; site's atoms: Ge and Ge)", "what_changes": "the face", "here": "(001)-2×1 with rebonded SB steps, at two neighbouring rebonded atoms at a step's foot (Ge–H and Ge–H)"}, {"series": "recombinative desorption, as the site's atoms change (reaction: H* + H* → H₂(g); crystal: Si; face: (001)-2×1 with rebonded SB steps; cover of the other sites: none; site: two neighbouring rebonded atoms at a step's foot)", "what_changes": "the site's atoms", "here": "at two neighbouring rebonded atoms at a step's foot (Ge–H and Ge–H)"}, {"series": "recombinative desorption, as the reaction changes (crystal: Si; face: (001)-2×1 with rebonded SB steps; cover of the other sites: none; site: two neighbouring rebonded atoms at a step's foot; site's atoms: Ge and Ge)", "what_changes": "the reaction", "here": "H* + H* → H₂(g), at two neighbouring rebonded atoms at a step's foot (Ge–H and Ge–H)"}, {"series": "recombinative desorption, as the cover of the other sites changes (reaction: H* + H* → H₂(g); crystal: Si; face: (001)-2×1 with rebonded SB steps; at two neighbouring rebonded atoms at a step's foot (Ge–H and Ge–H))", "what_changes": "the cover of the other sites", "here": "none"}, {"series": "recombinative desorption, as the site changes (reaction: H* + H* → H₂(g); crystal: Si; face: (001)-2×1 with rebonded SB steps; cover of the other sites: none; site's atoms: Ge and Ge)", "what_changes": "the site", "here": "at two neighbouring rebonded atoms at a step's foot (Ge–H and Ge–H)"}], "method": {"slab": "The slab has 7 atomic layers, and was built at the bulk's r²SCAN+rVV10 lattice constants. Its lowest two layers are held, as is the underside's ending of H. The top's reconstruction and cover were chosen, and weren't tested against others. For this record DFT relaxed all but the 128 held atoms of the slab's 270 (Ge₂Si₂₀₂H₆₆), in a periodic cell of 15.37 by 30.75 Å at 90° (4.73 nm²) that is 22.5 Å high.", "dft": "Plane-wave PAW DFT in our DFT code, with a cutoff of 510 eV (around which the plane waves fade out), the single k-point (0.25, 0.25), Gaussian smearing of 0.02 eV and a dipole correction. Each gas is one molecule in a box, at the same cutoff. Structures were converged on r²SCAN+rVV10's own forces, to 0.03 eV/Å unless a doubt says otherwise, by our optimiser, in which a learned potential only chooses the next point. Each energy is then a single point with a search for lower electronic states, magnetic ones included. The values in HSE06-D3(BJ), rev-vdW-DF2 and RPBE are such single points on r²SCAN+rVV10's structures, and not those methods' own minima or saddles. RPBE has no dispersion term, so can put a state that dispersion binds, as it does a large adsorbed molecule, far too high.", "search": "Paths were searched with the potential PET-MAD (PET-MAD-S 1.6, learned from r²SCAN without spin), with D3(BJ) added. From 1 choice of reacting atoms it relaxed 96 poses with the bonds half made, tried to climb from 2 of them to saddles, and drove the bonds from 10 other starts, and found 12 paths, repeats included. One of the lowest paths was then tried in DFT. Each saddle has a negative curvature in DFT, and was followed down on both sides. A lower path, or another reaction altogether, may exist.", "zero_point_terms": "They are harmonic, from the vibrations of 9 atoms at and around the reacting bonds, with all the others held. Each is for r²SCAN+rVV10's own states, and needn't suit a method whose value is between others.", "warnings": "The optimiser's points go through the program's interface for dynamics, which can warn of a trajectory's energy whenever the search jumps to an unrelated structure. A real change of electronic state at a given structure shows against its single point, and is then listed as a doubt."}, "known_errors": ["This sort of step missed our check against measurements. Against 6 measured barriers to the desorption of H₂ from Si, Ge and diamond, and of HCl and HBr from Ge, with zero-point terms added and the lowest of our mechanisms for each, r²SCAN+rVV10 was off by 0.33 eV on average (15% of their mean size), and too high in 4. On the same structures the error was 0.34 eV (15%) in HSE06-D3(BJ), 0.43 eV (19%) in rev-vdW-DF2, 0.49 eV (21%) in RPBE. Of 8 differences over 0.3 eV between those cases, r²SCAN+rVV10 had the right sign in 8, and was off by 0.63 eV (39%) on average. Most of the references rest on desorption peaks with an assumed prefactor, and are uncertain by about 15%. The largest misses, on diamond, are each for one mechanism. ", "In 94 random steps of this kind, a second search with two to four times the tries found a path more than 0.1 eV lower, or one with no barrier, in 6, where barriers averaged 1.0 eV. Six slower ones hadn't ended, and neither search can find a mechanism that wasn't among its routes.", "On our structures, mostly of non-metals, VASP's single points repeated 133 of r²SCAN+rVV10's barriers to 0.008 eV on average (1% of their mean size), and 159 reaction energies to 0.012 eV (1%). A finer k-mesh moved such values by under 0.01 eV on average (under 1%), and by 0.17 eV at most.", "Energies are electronic ones, extrapolated to no smearing, with no zero-point, thermal or entropy terms and no spin–orbit coupling. They hold for this slab and coverage, and the slab's size wasn't varied for this case."], "doubts": ["Some of these results are doubtful; see the notes after them."], "reacting_bonds": {"site_and_mechanism": "the two groups join and leave", "bonds_to_form": ["H269–H270"], "bonds_to_break": ["Ge23–H269", "Ge24–H270"]}, "outcome": "One saddle was found on the path.", "values": [{"quantity": "barrier", "definition": "The energy of the saddle less that of the surface before the step.", "eV": {"r²SCAN+rVV10": 1.54, "HSE06-D3(BJ)": 1.6, "rev-vdW-DF2": 1.3, "RPBE": 1.36}, "agreement": "The slab's 3 methods with dispersion span 0.30 eV, or 19% of r²SCAN+rVV10's value.", "zero_point_term_to_add_eV": {"r²SCAN+rVV10": -0.1}}, {"quantity": "reverse barrier", "definition": "The energy of the saddle less that of the path's end.", "eV": {"r²SCAN+rVV10": 0.15, "HSE06-D3(BJ)": 0.27, "rev-vdW-DF2": 0.29, "RPBE": 0.41}, "agreement": "The slab's 3 methods with dispersion span 0.14 eV, or 93% of r²SCAN+rVV10's value.", "zero_point_term_to_add_eV": {"r²SCAN+rVV10": -0.02}}, {"quantity": "reaction energy", "definition": "The energy of the products apart less that of the surface before the step. It's negative where the step releases energy. The surface after is the lowest of 3 relaxed forms.", "eV": {"r²SCAN+rVV10": 1.46, "HSE06-D3(BJ)": 1.44, "rev-vdW-DF2": 1.08, "RPBE": 0.93}, "agreement": "The slab's 3 methods with dispersion agree on the sign, and span 0.38 eV, or 26% of r²SCAN+rVV10's value. RPBE, without dispersion, has the same sign as r²SCAN+rVV10.", "zero_point_term_to_add_eV": {"r²SCAN+rVV10": -0.15}}, {"quantity": "reaction energy before anything leaves", "definition": "The energy of the path's end less that of the surface before the step.", "eV": {"r²SCAN+rVV10": 1.38, "HSE06-D3(BJ)": 1.33, "rev-vdW-DF2": 1.01, "RPBE": 0.95}, "agreement": "The slab's 3 methods with dispersion agree on the sign, and span 0.37 eV, or 27% of r²SCAN+rVV10's value. RPBE, without dispersion, has the same sign as r²SCAN+rVV10.", "zero_point_term_to_add_eV": {"r²SCAN+rVV10": -0.08}}, {"quantity": "desorption energy of what leaves", "definition": "The energy of the products apart less that of the path's end. It includes the surface's relaxation afterwards, and no barrier to it was searched for.", "eV": {"r²SCAN+rVV10": 0.07, "HSE06-D3(BJ)": 0.11, "rev-vdW-DF2": 0.07, "RPBE": -0.02}, "agreement": "The slab's 3 methods with dispersion agree on the sign, and span 0.04 eV.", "zero_point_term_to_add_eV": {"r²SCAN+rVV10": -0.06}}], "rate_constants": {"about": "log₁₀ of rates in s⁻¹ over one saddle at one site, by harmonic transition-state theory. Each takes its method's energies, and r²SCAN+rVV10's quantum vibrations of the atoms that the zero-point terms cover, with those under 50 cm⁻¹ raised to that. The spread is that of the methods with dispersion. It isn't the whole error, since tunnelling, other paths, anharmonic motion and the other atoms' entropy are left out. None is given where a barrier is too low for the theory, or from a molecule that the method binds by under 3kT. They haven't been checked against measurements, and aren't rates of growth or etching.", "tables": [{"of": "From the surface before the step over the saddle.", "rates": [{"celsius": 400, "log10_per_second": {"r²SCAN+rVV10": 2.3, "HSE06-D3(BJ)": 1.8, "rev-vdW-DF2": 4.1, "RPBE": 3.7}, "spread_in_decades": 2.3}, {"celsius": 600, "log10_per_second": {"r²SCAN+rVV10": 4.9, "HSE06-D3(BJ)": 4.5, "rev-vdW-DF2": 6.2, "RPBE": 5.9}, "spread_in_decades": 1.7}, {"celsius": 800, "log10_per_second": {"r²SCAN+rVV10": 6.4, "HSE06-D3(BJ)": 6.1, "rev-vdW-DF2": 7.5, "RPBE": 7.3}, "spread_in_decades": 1.4}, {"celsius": 1000, "log10_per_second": {"r²SCAN+rVV10": 7.5, "HSE06-D3(BJ)": 7.3, "rev-vdW-DF2": 8.5, "RPBE": 8.2}, "spread_in_decades": 1.2}]}]}, "notes": ["HSE06-D3(BJ)'s values are less sure, since the program warned of the surface before the step, the saddle, the path's end and the surface after the step (dispersion reference change)."], "states": {"about": "All of these are r²SCAN+rVV10's, unless a key names another method. An atom's number is its place in the cell, and a bonded neighbour is any atom within about 1.3 times the sum of the covalent radii, which at a saddle can be a mere contact. Energies count from the surface before the step, with any arriving gas far away. An imaginary wavenumber is from DFT's curvature along a direction that the optimiser's model gave, so its size is a lower limit. Stiff vibrations are the harmonic ones above 1300 cm⁻¹, of the atoms around the reacting bonds alone. Bader's charges are left out where their basins were doubtful, and on a slab with covalent bonds between like atoms, where their signs can mislead. Löwdin's are on another scale, and are too positive by the electrons that their orbitals miss, as their mean shows. Atoms' moments are Hirshfeld's. A slab's gap and edges are those of the whole thin slab at its k-points, surface states and underside included, so they aren't the material's own. Those points omit Γ, so they can overstate even the slab's gap, and serve only to compare states. Where a molecule has no bound empty level, its LUMO is a state of its box. The dipole is the whole cell's, and is positive where its positive end is on top.", "in_order": [{"state": "the surface before the step", "is": "a minimum", "energy_eV": 0.0, "lengths_Å": {"H269–H270": 3.82, "Ge23–H269": 1.54, "Ge24–H270": 1.54}, "stiff_vibrations_per_cm": [2059, 2063], "bonded_neighbours_Å": {"Ge23": "H269 1.54, Si55 2.41, Si54 2.43, Si27 2.53", "Ge24": "H270 1.54, Si55 2.43, Si56 2.43, Si28 2.54", "H269": "Ge23 1.54", "H270": "Ge24 1.54"}, "loewdin_charges_e": {"Ge23": 0.06, "Ge24": 0.06, "H269": -0.01, "H270": -0.01, "mean of all atoms": 0.04}, "moments_muB": {"cell": 0.0, "Si21": -0.15, "Si8": -0.13, "Si7": 0.11, "Si22": 0.11}, "gap_eV": {"r²SCAN+rVV10": 0.39, "HSE06-D3(BJ)": 0.67}, "band_edges_from_the_vacuum_eV": {"r²SCAN+rVV10": {"highest_filled": -5.03, "lowest_empty": -4.65}, "HSE06-D3(BJ)": {"highest_filled": -5.13, "lowest_empty": -4.46}}, "dipole_e_Å": -0.31}, {"state": "the path's start", "is": "a minimum", "energy_eV": 0.0, "lengths_Å": {"H269–H270": 3.81, "Ge23–H269": 1.54, "Ge24–H270": 1.54}}, {"state": "the saddle", "is": "a saddle", "energy_eV": 1.54, "lengths_Å": {"H269–H270": 0.95, "Ge23–H269": 1.91, "Ge24–H270": 1.91}, "angles_deg": {"Ge23–H269–H270": 134, "Ge24–H270–H269": 133}, "imaginary_wavenumber_per_cm": 311, "stiff_vibrations_per_cm": [1446], "bonded_neighbours_Å": {"Ge23": "H269 1.91, Si55 2.40, Si54 2.50, Si27 2.55", "Ge24": "H270 1.91, Si55 2.42, Si56 2.49, Si28 2.56", "H269": "H270 0.95, Ge23 1.91", "H270": "H269 0.95, Ge24 1.91"}, "loewdin_charges_e": {"Ge23": 0.01, "Ge24": 0.0, "H269": 0.02, "H270": 0.02, "mean of all atoms": 0.04}, "moments_muB": {"cell": 0.0, "Si21": -0.24, "Si22": 0.18, "Si8": 0.12, "Si1": 0.11}, "gap_eV": {"r²SCAN+rVV10": 0.37, "HSE06-D3(BJ)": 0.67}, "dipole_e_Å": -0.28}, {"state": "the path's end", "is": "a minimum", "energy_eV": 1.38, "lengths_Å": {"H269–H270": 0.75, "Ge23–H269": 2.97, "Ge24–H270": 3.02}, "stiff_vibrations_per_cm": [4306], "bonded_neighbours_Å": {"Ge23": "Si55 2.40, Si54 2.41, Si27 2.56", "Ge24": "Si55 2.48, Si56 2.50, Si28 2.63", "H269": "H270 0.75", "H270": "H269 0.75"}, "loewdin_charges_e": {"Ge23": 0.14, "Ge24": -0.12, "H269": 0.04, "H270": 0.04, "mean of all atoms": 0.04}, "moments_muB": {"cell": 0.0, "Si8": -0.26, "Si7": 0.21}, "gap_eV": {"r²SCAN+rVV10": 0.39, "HSE06-D3(BJ)": 0.65}, "dipole_e_Å": -0.34}, {"state": "the surface after the step", "is": "a minimum", "bonded_neighbours_Å": {"Ge23": "Si55 2.40, Si54 2.41, Si27 2.56", "Ge24": "Si55 2.48, Si56 2.50, Si28 2.63"}, "loewdin_charges_e": {"Ge23": 0.14, "Ge24": -0.11, "mean of all atoms": 0.04}, "moments_muB": {"cell": 0.0, "Si8": -0.27, "Si7": 0.22}, "gap_eV": {"r²SCAN+rVV10": 0.38, "HSE06-D3(BJ)": 0.64}, "band_edges_from_the_vacuum_eV": {"r²SCAN+rVV10": {"highest_filled": -5.05, "lowest_empty": -4.67}, "HSE06-D3(BJ)": {"highest_filled": -5.14, "lowest_empty": -4.5}}, "dipole_e_Å": -0.36}, {"state": "the leaving gas", "is": "a molecule of H₂", "lengths_Å": {"H269–H270": 0.74}, "stiff_vibrations_per_cm": [4429], "bonded_neighbours_Å": {"H269": "H270 0.74", "H270": "H269 0.74"}, "loewdin_charges_e": {"H269": 0.04, "H270": 0.04, "mean of all atoms": 0.04}, "homo_lumo_gap_eV": {"r²SCAN+rVV10": 10.91, "HSE06-D3(BJ)": 11.48}}]}, "structures": {"about": "Positions in Å of the reacting groups and the atoms that hold them, with the vacuum along +z. The slab is periodic in its plane, so two bonded atoms may be printed a cell apart. The minima and saddles are r²SCAN+rVV10's.", "the path's start": "Ge23 7.68 10.47 13.73; Ge24 11.53 10.61 13.77; Si27 7.72 13.00 13.59; Si28 11.46 13.14 13.59; Si54 5.67 9.83 12.53; Si55 9.63 9.79 12.49; Si56 13.45 9.82 12.51; H269 7.72 10.00 15.20; H270 11.53 10.06 15.20", "the saddle": "Ge23 7.80 10.48 13.73; Ge24 11.38 10.61 13.79; Si27 7.74 13.03 13.60; Si28 11.45 13.15 13.58; Si54 5.69 9.80 12.59; Si55 9.63 9.80 12.33; Si56 13.41 9.79 12.59; H269 9.10 10.21 15.10; H270 10.05 10.23 15.12", "the path's end": "Ge23 7.68 10.68 13.41; Ge24 11.51 10.44 14.10; Si27 7.74 13.24 13.58; Si28 11.48 13.02 13.64; Si54 5.61 9.80 12.55; Si55 9.72 9.78 12.51; Si56 13.36 9.80 12.55; H269 8.49 10.05 16.20; H270 9.21 10.00 16.01"}, "notes_on_the_results": {"doubts": ["Each slab's structure was made without spin, and wasn't made again where a single point found a lower state, to keep the steps buckled. ", "The single point of the saddle has a force of 0.13 eV/Å, where the run that made its structure had 0.02. That run had no spin, and the single point has moments.", "The single point of the path's end has a force of 0.22 eV/Å, where the run that made its structure had 0.01. That run had no spin, and the single point has moments.", "The single point of the surface after the step has a force of 0.24 eV/Å, where the run that made its structure had 0.03. That run had no spin, and the single point has moments."]}, "run_times": ["relaxations with the learned potential PET-MAD and D3(BJ) (270 atoms): 113 s on 8 vCPUs (AMD EPYC).", "r²SCAN+rVV10 relaxation in our DFT code, with the learned potential PET-MAD choosing the steps, 6 runs (268 to 270 atoms): 225 to 551 s each on 16 vCPUs (AMD EPYC, Intel Xeon).", "a run of our DFT code that needed more memory, 10 runs (268 to 270 atoms): 281 to 1,550 s each on 16 vCPUs (AMD EPYC, Intel Xeon).", "r²SCAN+rVV10 single point in our DFT code, with a search for lower electronic states, 9 runs (268 to 270 atoms): 841 to 5,346 s each on 32 vCPUs (AMD EPYC, AMD EPYC 9755, Intel Xeon).", "search for the step's paths with the learned potential PET-MAD and D3(BJ) (270 atoms): 1,933 s on 16 vCPUs (AMD EPYC).", "r²SCAN+rVV10 search for saddles and their ends in our DFT code, with the learned potential PET-MAD choosing the steps (270 atoms): 1,446 s on 16 vCPUs (AMD EPYC).", "r²SCAN+rVV10 relaxation of a molecule in our DFT code, with the learned potential PET-MAD choosing the steps (2 atoms): 12 s on 8 vCPUs (Intel Xeon).", "r²SCAN+rVV10 single point of a molecule in our DFT code, with a search for lower electronic states (2 atoms): 16 s on 8 vCPUs (AMD EPYC).", "rev-vdW-DF2 single point of a molecule in our DFT code, with a search for lower electronic states (2 atoms): 25 s on 8 vCPUs (Intel Xeon).", "RPBE single point of a molecule in our DFT code, with a search for lower electronic states (2 atoms): 13 s on 8 vCPUs (Intel Xeon).", "HSE06-D3(BJ) single point of a molecule in our DFT code, with a search for lower electronic states (2 atoms): 22 s on 8 vCPUs (Intel Xeon).", "rev-vdW-DF2 single point in our DFT code, with a search for lower electronic states (270 atoms): 1,799 s on 16 vCPUs (Intel Xeon).", "RPBE single point in our DFT code, with a search for lower electronic states (270 atoms): 1,005 s on 16 vCPUs (Intel Xeon).", "HSE06-D3(BJ) single point in our DFT code, with a search for lower electronic states (270 atoms): 93 s on one H100.", "rev-vdW-DF2 single points on 3 structures in our DFT code, with a search for lower electronic states (270 atoms): 765 s on 32 vCPUs (AMD EPYC).", "RPBE single points on 3 structures in our DFT code, with a search for lower electronic states (270 atoms): 1,618 s on 16 vCPUs (AMD EPYC).", "HSE06-D3(BJ) single points on 3 structures in our DFT code, with a search for lower electronic states (270 atoms): 291 s on one H100.", "r²SCAN+rVV10 force constants by finite differences in our DFT code, 4 runs (268 to 270 atoms): 1,641 to 2,507 s each on 16 vCPUs (AMD EPYC, Intel Xeon, Intel Xeon 6975P-C).", "r²SCAN+rVV10 force constants by finite differences in our DFT code (2 atoms): 55 s on 8 vCPUs (Intel Xeon)."]}